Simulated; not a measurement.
{"formula": "LaFeNiP2", "space_group": "I-4m2", "property": "magnetic moments under pressure", "method": {"name": "r²SCAN, from cells of slightly less and more volume with the shape and atoms relaxed, at 0 K", "program": "dft", "known_error": "In our tests of r²SCAN on three strongly magnetic metals, the net moment's fall with pressure was within 12% of the measured one in two of them, but three times too small in YFe₂, and in 29 crystals whose d ln m/d ln V was 1 or more, another meta-GGA found no magnetic order in half, and typically differed by a factor of two in the rest."}, "notes": ["The remaining notes are on the crystal's structure and ground state.", "r²SCAN can give a metal moments that are too large, or that the real one lacks, and can choose the wrong order."], "structure": {"cell": {"a": 3.853, "c": 11.108}, "sites": [["La", "2a", 0, 0, 0], ["Fe", "2c", 0, 0.5, 0.25], ["Ni", "2d", 0, 0.5, 0.75], ["P", "4e", 0, 0, 0.3546]], "relaxed_in": "r²SCAN", "starting_structure": "a calculated one from the Alexandria database"}, "values": {"log_moment_slope_with_log_volume": 1.12, "hydrostatic_bulk_modulus_GPa": 104}, "ground_state": {"method": "r²SCAN", "program": "dft", "energy_above_hull_meV_per_atom": 0, "magnetic_order": "antiferromagnetic"}, "notes_on_the_results": {"notes": ["With 2% less and more volume (steps of 0.02 in ln V), and the shape and atoms relaxed, in the same magnetic order, the pressure changes by +2.16 and −2.01 GPa, which is a bulk modulus of 104 GPa. Each 1% of volume changes a by 0.22% and c by 0.57%.", "The integral of the spin density's size, which is 0.58 μB per atom, changes by −2.29% when squeezed and by +2.21% when stretched, so d ln m/d ln V is 1.12."]}, "run_times": {"this_property": ["r²SCAN relaxation in a fixed cell, 6 runs (10 atoms, 640 k-points, spin-polarised): from 16 s (1 step) to 42 s (2 steps) on 16 vCPUs, summing to 3.2 min."]}}